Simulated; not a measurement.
{"formula": "CaMg3SiN4", "space_group": "I4_1/a", "property": "point defect", "of": {"defect": "N vacancy", "site": ["N", "16f", 0.0992, 0.42, 0.4537]}, "method": {"name": "DD-RSH-CAM supercell at one k-point, with the atoms held where r²SCAN left them after a search in PBEsol, and corrected for its size", "program": "VASP 6.6.1, with our DFT code for the band gap and the permittivities, and pydefect 0.10.1 for the correction", "known_error": "Seven anion vacancies' levels were 0.2 eV from measured ones on average."}, "notes": ["The remaining notes are on the crystal's structure and ground state.", "The gap in r²SCAN is typically 20 to 30% too narrow, by our tests."], "caution": "Some of these results are doubtful; see the notes after them.", "values": {"host_band_gap_eV": 4.36, "stable_charges": [3, 2, 1, 0, -1], "further_charges_may_be_stable": true, "transition_levels": [{"charges": "+3/+2", "above_valence_band_eV": 1.06, "below_conduction_band_eV": 3.3}, {"charges": "+2/+1", "above_valence_band_eV": 1.48, "below_conduction_band_eV": 2.87}, {"charges": "+1/0", "above_valence_band_eV": 3.99, "below_conduction_band_eV": 0.37}, {"charges": "0/-1", "above_valence_band_eV": 4.19, "below_conduction_band_eV": 0.16}]}, "structure": {"origin_choice": 2, "cell": {"a": 11.376, "c": 13.413}, "sites": [["Ca", "16f", 0.2255, 0.0148, 0.4037], ["Mg", "16f", 0.0067, 0.3841, 0.3221], ["Mg", "16f", 0.0155, 0.0886, 0.0605], ["Mg", "16f", 0.0294, 0.094, 0.5612], ["Si", "16f", 0.0399, 0.0693, 0.8032], ["N", "16f", 0.0398, 0.3992, 0.9137], ["N", "16f", 0.0539, 0.4289, 0.699], ["N", "16f", 0.0877, 0.4226, 0.1843], ["N", "16f", 0.0992, 0.42, 0.4537]], "relaxed_in": "r²SCAN", "starting_structure": "a measured one from the Crystallography Open Database"}, "ground_state": {"method": "r²SCAN", "program": "our DFT code", "energy_above_hull_meV_per_atom": 0, "magnetic_order": "none"}, "notes_on_the_results": {"notes": ["Charges from +3 to −1 were calculated, in a supercell of 72 atoms whose images lie 10.5 Å apart. There, at one mean-value k-point, away from Γ, VASP relaxed 13 defect structures with PBEsol, and then, with r²SCAN, the best at each charge that the defect held. A relaxation stops, often at its first step in the second functional, once it is predicted to gain under 4 meV more in the first or 8 meV in the second, and that gain is counted. One that runs out of steps may have up to 50 meV left. The size correction (after Kumagai and Oba) uses a static permittivity of 12.6 to 15.0 by axis. Of three sites it is on the one that is lowest at a charge of +3, by 0.10 and 0.17 eV in PBEsol. Its other charges were started only there, and on another site its levels may differ. Of the four sites that N has, only three were calculated.", "VASP then ran DD-RSH-CAM on five of the defect's structures and on the perfect cell, with the atoms held. Those are the states that were stable in r²SCAN or might become so, and the hybrid hasn't tested any other charge. The valence-band top is the perfect cell's highest level, moved by r²SCAN's step from its k-point to the true top, and the gap of 4.4 eV is DD-RSH-CAM's by our DFT code. DD-RSH-CAM's share of exact exchange falls from 100% at short range to 22% at long range, which is the inverse of the crystal's electronic permittivity, and is half way between at 0.4 Å.", "As the Fermi level rises through the gap, the defect's charge seems to go from +3 to +2, then +1, then 0, then −1. (+3/+2) lies 1.06 eV above the valence-band top and 3.30 eV below the conduction-band bottom. (+2/+1) lies 1.48 eV above the valence-band top and 2.87 eV below the conduction-band bottom. (+1/0) lies 3.99 eV above the valence-band top and 0.37 eV below the conduction-band bottom. (0/−1) lies 4.19 eV above the valence-band top and 0.16 eV below the conduction-band bottom.", "Counting from the valence-band top, the study from r²SCAN's energies, in HSE06's gap of 3.7 eV, has (+3/+2) at 0.55 eV; (+2/+1) at 1.05 eV; (+1/0) at 3.44 eV. That puts (+3/+2) 3.15 eV, (+2/+1) 2.66 eV and (+1/0) 0.27 eV below HSE06's conduction-band bottom.", "At a charge of +3, its nearest Si (at first 1.75 Å away) moves about 0.3 Å outwards, and its 2 nearest Mg (at first 2.06 to 2.10 Å away) move about 0.25 Å outwards. At a charge of +2, with one unpaired electron and 57% of the atoms' spin on three N and one Si, its nearest Si (at first 1.75 Å away) moves about 0.15 Å outwards, and its 2 nearest Mg (at first 2.06 to 2.10 Å away) move about 0.1 Å outwards. At a charge of +1, its nearest Si (at first 1.75 Å away) moves by under 0.05 Å on average, and its 2 nearest Mg (at first 2.06 to 2.10 Å away) move by under 0.05 Å on average. At a charge of 0, with one unpaired electron and 60% of the atoms' spin on two N, one Si, one Mg and one Ca, its nearest Si (at first 1.75 Å away) moves about 0.05 Å outwards, and its 2 nearest Mg (at first 2.06 to 2.10 Å away) move about 0.05 Å inwards. At a charge of −1, its nearest Si (at first 1.75 Å away) moves about 0.15 Å outwards, and its 2 nearest Mg (at first 2.06 to 2.10 Å away) move about 0.1 Å inwards.", "The study in r²SCAN has these doubts, which the hybrid hasn't tested. A separate search, for the crystal's doping limits, found this defect lower, with a formation energy at the valence-band top of 5.59 eV at a charge of −1 and 9.57 eV at −2, though perhaps on another site. So a stable charge or a level may be missing or wrong here.", "The charge 0 is stable by only 0.10 eV, which is within this method's error, so it may not be stable at all."]}, "run_times": {"this_property": ["Our DFT code, r²SCAN DFPT permittivity and Born charges with their ground state (72 atoms, 16 k-points, further k-points of its own for the field's response): 48 s on 16 vCPUs (AMD EPYC).", "Our DFT code, RPA@r²SCAN dielectric matrix at one q-point with its ground state (72 atoms, 1 k-point, 3,621 empty bands, 100 eV screening cutoff): 4.5 min on 16 vCPUs (AMD EPYC).", "Our DFT code, DD-RSH-CAM single point (72 atoms, 2×2×2 k-mesh): 3.9 min on 32 vCPUs (AMD EPYC).", "Our DFT code, DD-RSH-CAM's screened stand-in single point with band energies (72 atoms, 2×2×2 k-mesh, bands at 1 k-point): 3.5 min on 32 vCPUs (AMD EPYC).", "Our DFT code, r²SCAN single point (72 atoms, 16 k-points): 9 s on 16 vCPUs (AMD EPYC).", "Our DFT code, HSE06 single point with band energies (72 atoms, 2×2×2 k-mesh, bands at 1 k-point): 2.9 min on 32 vCPUs (AMD EPYC).", "Our DFT code, r²SCAN single point with band energies (72 atoms, 3×3×3 k-mesh, bands at 4 k-points): 15 s on 16 vCPUs (AMD EPYC).", "Our DFT code, r²SCAN DFPT Γ-point phonons, permittivity and Born charges with their ground state (72 atoms, 16 k-points, further k-points of its own for the field's response): 6.1 min on 16 vCPUs (AMD EPYC).", "pydefect, finite-size charge corrections, 18 runs: 2 to 3 s each on 4 vCPUs (AMD EPYC), summing to 43 s.", "Its runs, timed or not, include those on the perfect crystal, and the semilocal search for the defect's structures."]}}